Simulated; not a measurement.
{"formula": "K3Zn2F7", "space_group": "I4/mmm", "property": "point defect", "of": {"defect": "K vacancy", "site": ["K", "4e", 0, 0, 0.1844]}, "method": {"name": "r²SCAN supercell at one k-point, searched from several starting structures in PBEsol, corrected for its size, and set against HSE06's band edges", "program": "VASP 6.6.1, with our DFT code for the band edges and the permittivity, and pydefect 0.10.1 for the correction", "known_error": "This sort of defect wasn't checked systematically, but donors' levels deeper than 0.1 eV were 0.4 eV from measured ones on average, and anion vacancies' 0.6 eV, and localised holes were up to 0.8 eV too deep; formation energies were 0.5 eV off for Schottky and Frenkel pairs, nearly all in halides, and a like calculation of neutral oxygen vacancies was 0.8 eV off."}, "notes": ["The remaining notes are on the crystal's structure and ground state.", "The gap of a halide in r²SCAN is typically 25 to 35% too narrow, by our tests."], "caution": "Some of these results are doubtful; see the notes after them.", "values": {"host_band_gap_eV": 6.63, "stable_charges": [0, -1], "further_charges_may_be_stable": true, "transition_levels": [{"charges": "0/-1", "above_valence_band_eV": 1.5, "below_conduction_band_eV": 5.12, "kind": "hole localised at the defect"}], "formation_energy_with_fermi_level_at_valence_band_top_eV": {"0": 0.8, "-1": 2.3}, "formation_energy_with_fermi_level_in_mid_gap_eV": -1.01, "growth_for_these_energies": {"favours_the_defect": "most", "chemical_potentials_from_elements_at_0_K_eV": {"K": -4.86}, "in_equilibrium_with": ["F₂ gas at 1000 K and 1 bar", "solid K₄Zn₃F₁₀ from Alexandria"]}, "opposite_growth": {"chemical_potentials_from_elements_at_0_K_eV": {"K": -1.79}, "in_equilibrium_with": ["elemental Zn", "solid K₂ZnF₄ from the Materials Project"], "adds_to_formation_energy_eV": 3.06}, "unpaired_electrons": {"0": 1, "-1": 0}, "capture_of_a_carrier": {"charge_before": 0, "captures": "electron", "zero_phonon_line_eV": 5.12, "relaxation_energy_eV": 1.48, "mean_phonon_energy_meV": 61, "huang_rhys_factor": 24.2, "classical_barrier_to_nonradiative_capture_eV": 2.24, "emission_peak_if_radiative_eV": 3.64, "emission_width_at_300_K_eV": 0.78}}, "structure": {"cell": {"a": 4.05, "c": 21.085}, "sites": [["K", "2a", 0, 0, 0], ["K", "4e", 0, 0, 0.1844], ["Zn", "4e", 0, 0, 0.4035], ["F", "2b", 0, 0, 0.5], ["F", "4e", 0, 0, 0.3083], ["F", "8g", 0, 0.5, 0.0949]], "relaxed_in": "r²SCAN", "starting_structure": "a measured one from the Crystallography Open Database"}, "ground_state": {"method": "r²SCAN", "program": "our DFT code", "energy_above_hull_meV_per_atom": 0, "magnetic_order": "none"}, "notes_on_the_results": {"notes": ["Charges from +1 to −1 were calculated, in a supercell of 108 atoms whose images lie 12.1 Å apart. There, at one mean-value k-point, away from Γ, VASP relaxed seven defect structures with PBEsol, and then, with r²SCAN, the best at each charge that the defect held. A relaxation stops, often at its first step in the second functional, once it is predicted to gain under 4 meV more in the first or 8 meV in the second, and that gain is counted. One that runs out of steps may have up to 50 meV left. The size correction (after Kumagai and Oba) uses a static permittivity of 5.9 to 8.2 by axis. Of two sites it is on the one that is lowest at a charge of −1, by 0.30 eV in PBEsol. Its other charges were started only there, and on another site its levels may differ.", "Aligned by the mean electrostatic potential, HSE06's valence-band top lies 1.32 eV below r²SCAN's, and its conduction-band bottom 0.42 eV above r²SCAN's, whose gap is 4.89 eV with the supercell's settings. Unless it is said below, a deep level stays put while those edges move, so its depth changes by that edge's shift.", "At the level (0/−1) the hole is localised on a single Zn (one with 6 F neighbours). Its energy is taken from the orbital that it empties, in the distorted cell with that orbital filled, since r²SCAN would spread it out, and moves with the valence-band top from r²SCAN to HSE06. It isn't known whether the defect can turn positive, since no starting structure put a second hole into the first one's distortion.", "At a charge of −1, its 9 nearest F (at first 2.61 to 2.87 Å away) move about 0.15 Å outwards. At a charge of 0 the defect has the localised hole. 55% of its orbital is on one Zn, with 26% in all on two F nearby. The Zn's 6 bonds to F, of 1.96 to 2.04 Å, shorten by between 0.08 and 0.16 Å.", "At a charge of 0 the defect can capture an electron from the conduction-band bottom, which frees 5.12 eV. The atoms then move, by 2.3 amu^½ Å in mass-weighted distance, and give 1.48 eV to phonons, so the emission peaks at 3.64 eV. Of that relaxation, 0.50 eV is the correction for the cell's size, mostly for the ions' polarisation beyond it. The motion and its forces are only those within the cell. By the forces that set off that motion, the phonons' mean energy is 61 meV, and so the Huang–Rhys factor is 24. That makes the band 0.71 eV wide at half its height in the cold, and 0.78 eV at 300 K. The two states' parabolas cross 2.2 eV up, which is the classical barrier to capture without light. Any error in HSE06's gap passes into these energies. Stiff modes rule the phonons' mean energy, so the Huang–Rhys factor is a lower bound. In our tests in GaN, this method's emission peaks were 0.15 to 0.9 eV too low.", "By this method a hole also traps itself in the perfect crystal, by 0.93 eV, so no more than the rest of its depth binds it to the defect.", "F₂ is taken as no richer than at 1000 K and 1 bar, and all else is at 0 K. With the Fermi level less than 4.32 eV below the conduction-band bottom its energy is below zero, so it would form until it had pushed the Fermi level back.", "HSE06 often makes so wide a gap too narrow, by a few tenths of an eV or, in the widest, by over 2 eV, so levels may lie further from one edge or both than is given, and one just inside the true gap may be missed. The edges' error also passes into the formation energies of charged states, and of those with a shallow or localised carrier."]}, "run_times": {"this_property": ["Our DFT code, r²SCAN single point (12 atoms, 64 k-points): 5 s on 4 vCPUs (Intel Xeon 6975P-C).", "Our DFT code, HSE06 single point with band energies (12 atoms, 49 k-points, bands at 2 k-points): 28 s on 16 vCPUs (AMD EPYC).", "Our DFT code, r²SCAN single point with band energies (12 atoms, 147 k-points, bands at 4 k-points): 5 s on 4 vCPUs (Intel Xeon 6975P-C).", "Our DFT code, r²SCAN DFPT Γ-point phonons, permittivity and Born charges with their ground state (12 atoms, 64 k-points, further k-points of its own for the field's response): 53 s on 4 vCPUs (Intel Xeon 6975P-C).", "pydefect, finite-size charge corrections, 14 runs: 2 to 6 s each on 4 vCPUs, summing to 54 s.", "Its runs, timed or not, include those on the perfect crystal, and any on an element, but not those behind its hull of competing phases."]}}